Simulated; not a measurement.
{"formula": "La6IrIn2", "space_group": "P-62m", "property": "relaxed structure and formation energy", "method": {"name": "r²SCAN", "program": "dft", "known_error": "On alloys and other crystals with few anions or none in our tests, it missed measured formation enthalpies by 0.05 eV per atom and volumes by 1.5% on average. Its competing phases and elements may have used any of our builds. Put on one zero, their energies agreed within 0.13 meV per atom in nine of ten, but about one magnetic run in fifty ended in another state."}, "notes": ["A learned potential took the relaxation's first steps, and DFT finished it. No distortion of lower symmetry was looked for, except any that an order of spins or orbitals brings, so the crystal may be unstable against one.", "The values with spin–orbit coupling rest on a further run, with no atom moved and the spins started along c. All the others leave it out.", "The hull is built from a list of measured and predicted phases of these elements, in the same method. Most of those were relaxed by a learned potential and then loosely by DFT, which in a few left the potential's cell as it was.", "In our tests the cohesive energies of 22 transition metals missed by 0.4 eV per atom on average, and a compound carries its elements' errors in proportion.", "The states at the Fermi level are averaged over about 0.1 eV.", "A label such as La1 counts that element's sites, in the structure's order.", "The formation energy is relative to double hcp La, fcc Ir and tetragonal In.", "Our list of phases has no other structure of this formula, so none was compared."], "caution": "Some of these results are doubtful; see the notes after them.", "structure": {"cell": {"a": 9.153, "c": 3.985}, "sites": [["La", "3f", 0.4011, 0, 0], ["La", "3g", 0.7651, 0, 0.5], ["Ir", "1a", 0, 0, 0], ["In", "2d", "1/3", "2/3", 0.5]], "relaxed_in": "r²SCAN", "before_relaxation": {"source": "a calculated one from the Alexandria database", "space_group": "P-62m", "cell": {"a": 9.081, "c": 3.965}, "sites": [["La", "3f", 0.3967, 0, 0], ["La", "3g", 0.7608, 0, 0.5], ["Ir", "1a", 0, 0, 0], ["In", "2d", "1/3", "2/3", 0.5]]}}, "values": {"formation_energy_eV_per_atom": -0.536, "energy_above_hull_meV_per_atom": 50, "cohesive_energy_eV_per_atom": 4.48, "band_gap_eV": 0.0, "states_at_fermi_level_per_eV_per_atom": 1.09, "unenhanced_sommerfeld_coefficient_mJ_per_K2_per_mol_of_atoms": 2.57, "density_g_per_cm3": 7.21, "volume_Å3_per_atom": 32.12, "magnetic_order": "ferrimagnetic", "kind_of_order_is_decided_in_this_method": false, "net_moment_μB_per_formula_unit": 0.81, "formation_energy_with_spin_orbit_eV_per_atom": -0.534, "band_gap_with_spin_orbit_eV": 0.0, "states_at_fermi_level_with_spin_orbit_per_eV_per_atom": 1.08, "dimensions_of_bonding": 3, "is_polar": false, "nearest_neighbours_Å": {"La–Ir": 2.93, "La–In": 3.43}, "neighbours": {"La1": "4 In at 3.43 Å, 1 Ir at 3.67 Å and 8 La (4 at 3.77, 2 at 3.88 and 2 at 3.98 Å)", "La2": "2 Ir at 2.93 Å (86° apart), 2 In at 3.59 Å and 10 La at 3.72 to 3.98 Å", "Ir": "9 La (6 at 2.93 and 3 at 3.67 Å)", "In": "9 La (6 at 3.43 and 3 at 3.59 Å)"}, "shortest_distances_of_other_pairs_Å": {"Ir–Ir": 3.98, "In–In": 3.98}, "lowest_mixture_of_other_formulas": [{"formula": "La8IrIn3", "space_group": "P6_3mc", "share_of_atoms": 0.857, "formation_energy_eV_per_atom": -0.574, "structure_is_by_analogy": true}, {"formula": "La7Ir3", "space_group": "P6_3mc", "share_of_atoms": 0.079, "formation_energy_eV_per_atom": -0.635, "structure_is_from": "the Materials Project"}, {"formula": "La5Ir2In", "space_group": "I4/mcm", "share_of_atoms": 0.064, "formation_energy_eV_per_atom": -0.686, "structure_is_by_analogy": true}], "energy_above_that_mixture_meV_per_atom": 50}, "notes_on_the_results": {"notes": ["The magnetic order is undecided, since the lowest states are too close to rank with confidence. DFT often gives a metal weak moments that the real one lacks, so this one's may not be real.", "In its magnetic order, a distortion shifts atoms by up to 0.04 Å, which is averaged out in the structure that is given."]}, "run_times": {"relaxation_and_ground_state": ["The learned potential PET-MAD, first guess at the structure, which DFT may not use (9 atoms): 14 s on 4 vCPUs (Intel Xeon).", "r²SCAN single point, 7 runs (9 atoms): from 15 s (144 k-points, light settings) to 1.7 min (144 k-points, spin-polarised, light settings) on 4 vCPUs (AMD EPYC), summing to 5.9 min.", "r²SCAN single point, 7 runs (spin-polarised): from 20 s to 2.2 min (both of those: 18 atoms, 80 k-points, light settings) on 16 vCPUs (AMD EPYC), summing to 8.6 min.", "r²SCAN relaxation, 7 runs (spin-polarised): from 60 s (9 atoms, 225 k-points, 6 steps) to 1.7 min (9 atoms, 432 k-points, 2 steps) on 16 vCPUs (AMD EPYC), summing to 9.1 min.", "r²SCAN single point with band energies (9 atoms, 432 k-points, bands at 144 k-points, spin-polarised): 59 s on 16 vCPUs (AMD EPYC).", "r²SCAN single point with density of states (9 atoms, 64 k-points, 512-point k-mesh for the density of states, spin-polarised): 37 s on 16 vCPUs (AMD EPYC).", "r²SCAN+SOC single point with density of states (9 atoms, 64 k-points, 512-point k-mesh for the density of states): 72 s on 16 vCPUs (AMD EPYC).", "Together these used 5.9 vCPU-hours."]}}